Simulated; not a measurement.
{"formula": "RbBr", "space_group": "Fm-3m", "property": "relaxed structure and ground state", "method": {"name": "revPBE+D3", "program": "dft", "in_general": "The crystal is relaxed with density functional theory in a plane-wave PAW code, using revPBE+D3, with spin. That is revPBE, a GGA functional, with the D3(BJ) correction for dispersion forces. DFT starts from a learned potential's guess (PET-MAD or PET-OMat) where that lies near the starting structure, and from the starting structure too where the guess goes far. A few collinear magnetic orders are tried wherever a moment survives, and the relaxation keeps the starting symmetry unless such an order lowers it. All this is at 0 K, for perfectly ordered crystals, without zero-point energy, spin–orbit coupling or a Hubbard U."}, "values": {"volume_Å3_per_atom": 42.09, "density_g_per_cm3": 3.26, "formation_energy_eV_per_atom": -1.818, "band_gap_eV": 4.55, "least_direct_gap_eV": 4.55, "magnetic_order": "none"}, "structure": {"cell": {"a": 6.957}, "sites": [["Rb", "4a", 0, 0, 0], ["Br", "4b", 0.5, 0.5, 0.5]], "relaxed_in": "revPBE+D3", "starting_structure": "a measured one from the Crystallography Open Database", "before_relaxation": {"space_group": "Fm-3m", "cell": {"a": 6.877}, "sites": [["Rb", "4a", 0, 0, 0], ["Br", "4b", 0.5, 0.5, 0.5]]}}, "measured": ["Measured at an unlisted temperature: a = 6.877 Å (source paper unknown; COD 9009737). That cell is probably in the old kX units, and so may be 0.2% too short. The relaxed volume is 3.5% larger.", "That cell is probably in kX units, and so 0.2% too short, which makes its volume 0.6% too small."], "notes_on_the_results": {"notes": ["Relaxed RbBr: space group Fm-3m, 2 atoms in the primitive cell, 42.09 Å³ per atom, 3.26 g/cm³", "Neighbours: Rb has 6 Br at 3.48 Å [RbBr₆ octahedron]. Br has 6 Rb at 3.48 Å.", "Formation energy: −1.818 eV per atom, from bcc Rb (space group Im-3m) and solid Br₂ (space group Cmce).", "Magnetism: no moments survive from a start with parallel spins.", "Band gap (revPBE+D3): 4.55 eV, direct, at Γ."]}, "run_times": {"this_calculation": ["revPBE+D3 single point (2 atoms, 5×5×5 k-mesh, spin-polarised): 1 s on 4 vCPUs (Intel Xeon).", "revPBE+D3 relaxation, 2 runs (2 atoms): 2 s (5×5×5 k-mesh, 4 steps) and 2 s (432 k-points, 2 steps) on 4 vCPUs (Intel Xeon).", "revPBE+D3 single point with band energies, 2 runs (2 atoms, 5×5×5 k-mesh): 1 s (bands at 47 k-points) and 1 s (bands at 2 k-points) on 4 vCPUs (Intel Xeon).", "s-dftd3, D3 dispersion energies at several volumes (2 atoms): 1 s on 4 vCPUs (AMD EPYC).", "Together these used 32 vCPU-seconds."]}}